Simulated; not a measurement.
{"pair": "V–Cd", "atomic_numbers": [23, 48], "series": ["Short-range repulsion between V and another atom", "Short-range repulsion between Cd and another atom"], "about": "The energy of two neutral atoms as they're pushed together, over that of the separate atoms in the same method. It sets how an ion scatters and slows in plasma etching, sputtering and implantation. Each value is that of the lowest electronic state found with the nuclei at rest. A real collision can be too fast to stay in that state, and can eject electrons, and in a solid the neighbours change the last few eV.", "method": "All-electron calculations in PySCF, spin-unrestricted, with scalar relativity (spin-free X2C), Gaussian nuclei, density fitting and no spin–orbit coupling. The basis is Dyall's uncontracted all-electron triple-zeta one, to which we added even-tempered diffuse functions, and d and f functions in its gaps. It has no counterpoise correction. Of the functionals, r²SCAN is the main one, and only ωB97M-V has a term for dispersion.", "search": "At each distance r²SCAN searched the spins and the numbers of filled σ, π, δ and φ orbitals, in the like double-zeta basis, with real orbitals and the symmetry C2v. It moved one electron at a time, tried the neighbouring distances' configurations and orbitals, and tried opposite spins on the two atoms. The other methods ranked up to twelve of its configurations within 2 eV of its lowest, in that basis. Its own lowest few and each of theirs were then run in the triple-zeta basis, where each method gives its lowest. They all start from r²SCAN's orbitals, so they can miss a state that it puts higher or lacks, as where Hartree–Fock would part the two spins further, or slide into another of the same symmetry. No solution's stability was tested, so one may be a saddle point, and too high. For each free atom, up to eight within 2 eV were run in every method. A d-block atom was also run from every high-spin filling of its s and d orbitals, and of their hybrids. Under about 100 eV, Hartree–Fock then made a like search of its own for the pair, and gives the lower of its two results. MP2 and CCSD(T) weren't run on that search's states.", "correlated_methods": "CCSD(T) is unrestricted MP2 in the triple-zeta basis, plus the difference between CCSD(T) and MP2 in the double-zeta one, without its highest empty orbitals. For the pair it's the lowest over the configurations that are lowest in r²SCAN, ωB97M-V or MP2. A run with an amplitude over 0.6 has broken down, and isn't counted, for the pair or for an atom. CCSD(T) also needs the same Hartree–Fock determinant in both bases. So under 100 eV it isn't given where a jump in the difference between their MP2 correlation energies suggests otherwise, as at about 0.2% of points. MP2 and CCSD(T) correlate the outer 33 of the 71 electrons, and are given only at distances where a gap still lies between those and the rest. In MP2 tests of four heavy pairs that freeze shallow shells, that raised the repulsion by up to 4% at 20 to 110 eV, and by up to 16% at a few eV.", "formulas": "ZBL, Kr–C and Molière aren't calculations of this pair. They're the general screened Coulomb formulas that simulators of sputtering and implantation use, with the last two on Firsov's screening length, as in SDTrimSP's manual (Mutzke et al., report IPP 2019-02).", "numerical_checks": "A sample of 89 pairs was searched again, about twice as widely. Atoms with open d shells are the hardest to search, and there is one such atom in 39 of those pairs, and two in 14. Of the sample's 1845 distances, the second search was over 0.05 eV lower at 5 (at worst by 0.08 eV, for Mg–La at 2.2 Å, or 4% of its energy of 2.11 eV), and the first at 4 (at worst by 0.12 eV, for Br–Zr at 2 Å, or 7.1% of its energy of -1.67 eV). At 24 test geometries of 12 pairs, a much finer grid, exact integrals on the same density, and dropping fewer nearly dependent functions each moved r²SCAN's repulsion by at most 0.004 eV, and at most 0.7%.", "lab_check": "This sort of pair hasn't been checked against measurements, which we have only for pairs of noble gases. Pairs of noble gases missed our check against 26 curves of 14 pairs, which were fitted to the scattering of fast beams between 1954 and 1974, and mostly come from one review (Leonas, Sov. Phys. Usp. 15, 266 (1973)). At the middles of those curves, from 0.4 to 78 eV, r²SCAN's closest approach is off by a mean 5.4% (the mark was 5%, the signed mean is +3.7% and the worst 13%), CCSD(T)'s by 5.4% and the ZBL formula's by 9.7%. In its changes between pairs, of a mean 0.61 Å, r²SCAN is off by 21% (the mark was a third), with the right sign in 219 of the 222 over 0.1 Å.", "doubts": ["CCSD(T) puts the free V atom's configuration that is lowest in r²SCAN 0.3 eV over another. So the two methods' curves end in unlike atoms, and r²SCAN's last few eV are less sure, as are the formulas' errors against them."], "free_atoms_in_r²SCAN": {"V": {"spin": 5, "highest_filled_level_eV": -2.8, "spin_in_other_methods": {"ωB97M-V": 3, "Hartree–Fock": 3, "CCSD(T)": 3}}, "Cd": {"spin": 0, "highest_filled_level_eV": -5.84}}, "energies_eV": [{"distance_Å": 0.25, "r²SCAN": 11251.8, "LDA": 11225.1, "PBE0": 11246.2, "ωB97M-V": 11251.9, "Hartree–Fock": 11266.1, "ZBL": 11278.6, "Kr–C": 10972.0, "Molière": 11026.0}, {"distance_Å": 0.3, "r²SCAN": 7287.1, "LDA": 7266.7, "PBE0": 7282.8, "ωB97M-V": 7286.9, "Hartree–Fock": 7297.3, "MP2": 7292.1, "CCSD(T)": 7293.3, "ZBL": 7291.8, "Kr–C": 7130.3, "Molière": 7434.4}, {"distance_Å": 0.35, "r²SCAN": 4901.7, "LDA": 4885.6, "PBE0": 4898.7, "ωB97M-V": 4902.0, "Hartree–Fock": 4909.7, "MP2": 4905.0, "CCSD(T)": 4906.4, "ZBL": 4922.2, "Kr–C": 4826.5, "Molière": 5244.9}, {"distance_Å": 0.4, "r²SCAN": 3426.5, "LDA": 3412.8, "PBE0": 3424.1, "ωB97M-V": 3426.9, "Hartree–Fock": 3433.6, "MP2": 3429.5, "CCSD(T)": 3430.7, "ZBL": 3436.7, "Kr–C": 3370.7, "Molière": 3819.4}, {"distance_Å": 0.45, "r²SCAN": 2469.8, "LDA": 2457.8, "PBE0": 2467.8, "ωB97M-V": 2470.4, "Hartree–Fock": 2476.5, "MP2": 2472.9, "CCSD(T)": 2474.0, "ZBL": 2465.4, "Kr–C": 2413.8, "Molière": 2845.4}, {"distance_Å": 0.5, "r²SCAN": 1830.7, "LDA": 1820.4, "PBE0": 1829.4, "ωB97M-V": 1831.7, "Hartree–Fock": 1837.7, "MP2": 1833.8, "CCSD(T)": 1835.1, "ZBL": 1808.2, "Kr–C": 1765.0, "Molière": 2155.7}, {"distance_Å": 0.6, "r²SCAN": 1023.6, "LDA": 1015.5, "PBE0": 1022.5, "ωB97M-V": 1024.2, "Hartree–Fock": 1029.1, "MP2": 1024.8, "CCSD(T)": 1026.2, "ZBL": 1024.6, "Kr–C": 992.3, "Molière": 1282.0}, {"distance_Å": 0.7, "r²SCAN": 576.1, "LDA": 570.7, "PBE0": 575.5, "ωB97M-V": 576.9, "Hartree–Fock": 580.7, "MP2": 576.6, "CCSD(T)": 577.9, "ZBL": 611.7, "Kr–C": 587.7, "Molière": 787.6}, {"distance_Å": 0.8, "r²SCAN": 342.6, "LDA": 338.5, "PBE0": 342.3, "ωB97M-V": 343.4, "Hartree–Fock": 347.1, "MP2": 342.6, "CCSD(T)": 344.0, "ZBL": 379.7, "Kr–C": 361.9, "Molière": 494.8}, {"distance_Å": 0.9, "r²SCAN": 214.2, "LDA": 210.9, "PBE0": 214.2, "ωB97M-V": 215.0, "Hartree–Fock": 218.8, "MP2": 213.8, "CCSD(T)": 215.4, "ZBL": 242.9, "Kr–C": 229.5, "Molière": 315.9}, {"distance_Å": 1.0, "r²SCAN": 138.8, "LDA": 135.9, "PBE0": 138.8, "ωB97M-V": 139.4, "Hartree–Fock": 143.4, "MP2": 138.1, "CCSD(T)": 139.7, "ZBL": 159.2, "Kr–C": 148.8, "Molière": 204.3}, {"distance_Å": 1.1, "r²SCAN": 91.92, "LDA": 89.28, "PBE0": 92.04, "ωB97M-V": 92.47, "Hartree–Fock": 96.62, "MP2": 91.16, "CCSD(T)": 92.69, "ZBL": 106.6, "Kr–C": 98.11, "Molière": 133.4}, {"distance_Å": 1.2, "r²SCAN": 61.97, "LDA": 59.49, "PBE0": 62.18, "ωB97M-V": 62.42, "Hartree–Fock": 66.54, "MP2": 61.29, "CCSD(T)": 62.64, "ZBL": 72.78, "Kr–C": 65.54, "Molière": 87.9}, {"distance_Å": 1.3, "r²SCAN": 41.47, "LDA": 39.23, "PBE0": 41.89, "ωB97M-V": 42.3, "Hartree–Fock": 45.93, "MP2": 40.81, "CCSD(T)": 42.21, "ZBL": 50.51, "Kr–C": 44.23, "Molière": 58.3}, {"distance_Å": 1.4, "r²SCAN": 27.76, "LDA": 25.83, "PBE0": 28.23, "ωB97M-V": 28.61, "Hartree–Fock": 32.04, "MP2": 27.85, "CCSD(T)": 28.58, "ZBL": 35.61, "Kr–C": 30.1, "Molière": 38.9}, {"distance_Å": 1.5, "r²SCAN": 18.68, "LDA": 17.01, "PBE0": 19.15, "ωB97M-V": 19.49, "Hartree–Fock": 22.35, "MP2": 18.96, "CCSD(T)": 19.47, "ZBL": 25.46, "Kr–C": 20.62, "Molière": 26.09}, {"distance_Å": 1.6, "r²SCAN": 12.62, "LDA": 11.15, "PBE0": 13.07, "ωB97M-V": 13.38, "Hartree–Fock": 15.82, "MP2": 12.96, "CCSD(T)": 13.37, "ZBL": 18.45, "Kr–C": 14.2, "Molière": 17.58}, {"distance_Å": 1.8, "r²SCAN": 5.718, "LDA": 4.559, "PBE0": 6.107, "ωB97M-V": 6.376, "Hartree–Fock": 8.291, "MP2": 6.034, "CCSD(T)": 6.37, "ZBL": 10.02, "Kr–C": 6.824, "Molière": 8.068}, {"distance_Å": 2.0, "r²SCAN": 2.443, "LDA": 1.509, "PBE0": 2.746, "ωB97M-V": 2.977, "Hartree–Fock": 4.43, "MP2": 2.581, "CCSD(T)": 2.989, "ZBL": 5.666, "Kr–C": 3.325, "Molière": 3.749}, {"distance_Å": 2.2, "r²SCAN": 0.761, "LDA": 0.124, "PBE0": 0.966, "ωB97M-V": 1.164, "Hartree–Fock": 2.41, "MP2": 0.849, "CCSD(T)": 1.213, "ZBL": 3.305, "Kr–C": 1.638, "Molière": 1.76}, {"distance_Å": 2.4, "r²SCAN": -0.051, "LDA": -0.46, "PBE0": 0.122, "ωB97M-V": 0.324, "Hartree–Fock": 1.386, "MP2": 0.085, "CCSD(T)": 0.407, "ZBL": 1.976, "Kr–C": 0.813, "Molière": 0.833}, {"distance_Å": 2.6, "r²SCAN": -0.378, "LDA": -0.698, "PBE0": -0.232, "ωB97M-V": -0.026, "Hartree–Fock": 0.869, "MP2": -0.209, "CCSD(T)": 0.087, "ZBL": 1.204, "Kr–C": 0.407, "Molière": 0.397}], "closest_approach": {"about": "The turning point of a head-on collision with that energy in the centre-of-mass frame, by interpolating each method's energies.", "values": [{"energy_eV": 1, "distance_Å": {"r²SCAN": 2.161, "LDA": 2.056, "PBE0": 2.194, "ωB97M-V": 2.228, "Hartree–Fock": 2.536, "MP2": 2.175, "CCSD(T)": 2.239, "ZBL": 2.677, "Kr–C": 2.341, "Molière": 2.351}, "formulas'_errors_in_%_of_r²SCAN's_distance": {"ZBL": 23.8, "Kr–C": 8.3, "Molière": 8.8}, "of_the_methods_but_Hartree–Fock": {"spread_in_%_of_r²SCAN's_distance": 8.4, "against_ZBL": "all stop the atoms closer together"}}, {"energy_eV": 3, "distance_Å": {"r²SCAN": 1.955, "LDA": 1.883, "PBE0": 1.98, "ωB97M-V": 1.998, "Hartree–Fock": 2.126, "MP2": 1.967, "CCSD(T)": 1.999, "ZBL": 2.237, "Kr–C": 2.029, "Molière": 2.059}, "formulas'_errors_in_%_of_r²SCAN's_distance": {"ZBL": 14.4, "Kr–C": 3.8, "Molière": 5.3}, "of_the_methods_but_Hartree–Fock": {"spread_in_%_of_r²SCAN's_distance": 5.9, "against_ZBL": "all stop the atoms closer together"}}, {"energy_eV": 10, "distance_Å": {"r²SCAN": 1.659, "LDA": 1.625, "PBE0": 1.67, "ωB97M-V": 1.678, "Hartree–Fock": 1.741, "MP2": 1.668, "CCSD(T)": 1.678, "ZBL": 1.801, "Kr–C": 1.695, "Molière": 1.745}, "formulas'_errors_in_%_of_r²SCAN's_distance": {"ZBL": 8.5, "Kr–C": 2.2, "Molière": 5.2}, "of_the_methods_but_Hartree–Fock": {"spread_in_%_of_r²SCAN's_distance": 3.2, "against_ZBL": "all stop the atoms closer together"}}, {"energy_eV": 30, "distance_Å": {"r²SCAN": 1.381, "LDA": 1.364, "PBE0": 1.384, "ωB97M-V": 1.388, "Hartree–Fock": 1.418, "MP2": 1.38, "CCSD(T)": 1.387, "ZBL": 1.451, "Kr–C": 1.401, "Molière": 1.465}, "formulas'_errors_in_%_of_r²SCAN's_distance": {"ZBL": 5.1, "Kr–C": 1.5, "Molière": 6.1}, "of_the_methods_but_Hartree–Fock": {"spread_in_%_of_r²SCAN's_distance": 1.7, "against_ZBL": "all stop the atoms closer together"}}, {"energy_eV": 100, "distance_Å": {"r²SCAN": 1.079, "LDA": 1.073, "PBE0": 1.079, "ωB97M-V": 1.081, "Hartree–Fock": 1.091, "MP2": 1.077, "CCSD(T)": 1.081, "ZBL": 1.117, "Kr–C": 1.095, "Molière": 1.169}, "formulas'_errors_in_%_of_r²SCAN's_distance": {"ZBL": 3.5, "Kr–C": 1.5, "Molière": 8.3}, "of_the_methods_but_Hartree–Fock": {"spread_in_%_of_r²SCAN's_distance": 0.8, "against_ZBL": "all stop the atoms closer together"}}, {"energy_eV": 300, "distance_Å": {"r²SCAN": 0.827, "LDA": 0.825, "PBE0": 0.827, "ωB97M-V": 0.828, "Hartree–Fock": 0.831, "MP2": 0.827, "CCSD(T)": 0.828, "ZBL": 0.852, "Kr–C": 0.841, "Molière": 0.912}, "formulas'_errors_in_%_of_r²SCAN's_distance": {"ZBL": 3.0, "Kr–C": 1.6, "Molière": 10.2}, "of_the_methods_but_Hartree–Fock": {"spread_in_%_of_r²SCAN's_distance": 0.4, "against_ZBL": "all stop the atoms closer together"}}, {"energy_eV": 1000, "distance_Å": {"r²SCAN": 0.604, "LDA": 0.603, "PBE0": 0.604, "ωB97M-V": 0.604, "Hartree–Fock": 0.605, "MP2": 0.604, "CCSD(T)": 0.604, "ZBL": 0.605, "Kr–C": 0.599, "Molière": 0.65}, "formulas'_errors_in_%_of_r²SCAN's_distance": {"ZBL": 0.1, "Kr–C": -0.9, "Molière": 7.7}, "of_the_methods_but_Hartree–Fock": {"spread_in_%_of_r²SCAN's_distance": 0.3, "against_ZBL": "all stop the atoms closer together"}}, {"energy_eV": 3000, "distance_Å": {"r²SCAN": 0.4198, "LDA": 0.4191, "PBE0": 0.4197, "ωB97M-V": 0.4198, "Hartree–Fock": 0.4201, "MP2": 0.4199, "CCSD(T)": 0.42, "ZBL": 0.42, "Kr–C": 0.4171, "Molière": 0.4408}, "formulas'_errors_in_%_of_r²SCAN's_distance": {"ZBL": 0.1, "Kr–C": -0.6, "Molière": 5.0}, "of_the_methods_but_Hartree–Fock": {"spread_in_%_of_r²SCAN's_distance": 0.2, "against_ZBL": "all stop the atoms closer together"}}]}, "momentum_transfer_cross_section": {"about": "The classical scattering integral of 1 − cos θ over the impact area, at that energy in the centre-of-mass frame, by our own quadrature. A calculated curve counts only where it's positive, so the pair's attraction is left out. The nuclear stopping is the energy that the moving atom loses to one at rest, integrated over the impact area, and so is that area times half its loss in a head-on collision. It's for the elements' mean masses, and leaves out electronic stopping.", "values": [{"energy_eV": 100, "area_Å²": {"r²SCAN": 4.3, "LDA": 4.24, "PBE0": 4.3, "ωB97M-V": 4.31, "MP2": 4.27, "CCSD(T)": 4.31, "ZBL": 4.59, "Kr–C": 4.39, "Molière": 4.93}, "formulas'_errors_in_%_of_r²SCAN's_area": {"ZBL": 6.8, "Kr–C": 2.2, "Molière": 14.8}, "nuclear_stopping": {"V on Cd": {"energy_in_the_laboratory_eV": 145, "eV_Å²": {"r²SCAN": 268.0, "ZBL": 286.0}}, "Cd on V": {"energy_in_the_laboratory_eV": 321, "eV_Å²": {"r²SCAN": 591.0, "ZBL": 632.0}}}}, {"energy_eV": 300, "area_Å²": {"r²SCAN": 2.59, "LDA": 2.57, "PBE0": 2.59, "ωB97M-V": 2.59, "MP2": 2.58, "CCSD(T)": 2.59, "ZBL": 2.75, "Kr–C": 2.67, "Molière": 3.11}, "formulas'_errors_in_%_of_r²SCAN's_area": {"ZBL": 6.1, "Kr–C": 3.2, "Molière": 20.1}, "nuclear_stopping": {"V on Cd": {"energy_in_the_laboratory_eV": 436, "eV_Å²": {"r²SCAN": 484.0, "ZBL": 514.0}}, "Cd on V": {"energy_in_the_laboratory_eV": 962, "eV_Å²": {"r²SCAN": 1070.0, "ZBL": 1130.0}}}}, {"energy_eV": 1000, "area_Å²": {"r²SCAN": 1.4, "LDA": 1.39, "PBE0": 1.4, "ωB97M-V": 1.4, "MP2": 1.4, "CCSD(T)": 1.4, "ZBL": 1.44, "Kr–C": 1.41, "Molière": 1.67}, "formulas'_errors_in_%_of_r²SCAN's_area": {"ZBL": 2.9, "Kr–C": 0.7, "Molière": 19.5}, "nuclear_stopping": {"V on Cd": {"energy_in_the_laboratory_eV": 1453, "eV_Å²": {"r²SCAN": 873.0, "ZBL": 898.0}}, "Cd on V": {"energy_in_the_laboratory_eV": 3207, "eV_Å²": {"r²SCAN": 1930.0, "ZBL": 1980.0}}}}, {"energy_eV": 3000, "area_Å²": {"r²SCAN": 0.73, "LDA": 0.727, "PBE0": 0.729, "ωB97M-V": 0.73, "MP2": 0.731, "CCSD(T)": 0.731, "ZBL": 0.727, "Kr–C": 0.716, "Molière": 0.826}, "formulas'_errors_in_%_of_r²SCAN's_area": {"ZBL": -0.4, "Kr–C": -2.0, "Molière": 13.2}, "nuclear_stopping": {"V on Cd": {"energy_in_the_laboratory_eV": 4359, "eV_Å²": {"r²SCAN": 1370.0, "ZBL": 1360.0}}, "Cd on V": {"energy_in_the_laboratory_eV": 9620, "eV_Å²": {"r²SCAN": 3010.0, "ZBL": 3000.0}}}}]}, "electronic_states": {"about": "In r²SCAN. The screening is the energy as a share of the bare nuclei's repulsion. The spin is the excess of electrons with one spin over those with the other, or 2S. Where S² is well over S(S + 1), the determinant mixes several spin states, and its spin needn't be the true ground state's. Other methods' spins are given where their lowest configuration's differs. A dipole is positive if the second atom's end is. The next configuration's energy is over the lowest's, and is given only where one that was run lies within 1 eV. It has to differ in its numbers of σ, π, δ or φ electrons, or of doubly filled orbitals.", "values": [{"distance_Å": 0.25, "screening": 0.177, "electrons": "28 σ, 28 π, 12 δ, 3 φ", "spin": 1, "S²": 1.21, "highest_filled_level_eV": -1.58, "dipole_D": -0.19, "spin_in_other_methods": {"Hartree–Fock": 3}, "next_configuration_eV": 0.78, "starts_tried": 21}, {"distance_Å": 0.3, "screening": 0.138, "electrons": "30 σ, 29 π, 12 δ", "spin": 1, "S²": 0.75, "highest_filled_level_eV": -3.12, "dipole_D": 1.37, "starts_tried": 14}, {"distance_Å": 0.35, "screening": 0.108, "electrons": "29 σ, 30 π, 12 δ", "spin": 3, "S²": 3.75, "highest_filled_level_eV": -4.35, "dipole_D": 1.52, "next_configuration_eV": 0.95, "starts_tried": 14}, {"distance_Å": 0.4, "screening": 0.0862, "electrons": "29 σ, 30 π, 12 δ", "spin": 3, "S²": 3.75, "highest_filled_level_eV": -4.6, "dipole_D": 1.57, "starts_tried": 11}, {"distance_Å": 0.45, "screening": 0.0699, "electrons": "29 σ, 30 π, 12 δ", "spin": 3, "S²": 3.76, "highest_filled_level_eV": -4.34, "dipole_D": 1.68, "next_configuration_eV": 0.79, "starts_tried": 13}, {"distance_Å": 0.5, "screening": 0.0576, "electrons": "29 σ, 30 π, 12 δ", "spin": 3, "S²": 3.76, "highest_filled_level_eV": -4.01, "dipole_D": 1.36, "next_configuration_eV": 0.62, "starts_tried": 16}, {"distance_Å": 0.6, "screening": 0.0386, "electrons": "30 σ, 29 π, 12 δ", "spin": 1, "S²": 0.77, "highest_filled_level_eV": -2.73, "dipole_D": -3.28, "spin_in_other_methods": {"Hartree–Fock": 3}, "next_configuration_eV": 0.01, "starts_tried": 19}, {"distance_Å": 0.7, "screening": 0.0254, "electrons": "30 σ, 30 π, 11 δ", "spin": 3, "S²": 3.77, "highest_filled_level_eV": -3.73, "dipole_D": -2.73, "starts_tried": 27}, {"distance_Å": 0.8, "screening": 0.0172, "electrons": "30 σ, 30 π, 11 δ", "spin": 3, "S²": 3.78, "highest_filled_level_eV": -3.27, "dipole_D": -2.6, "starts_tried": 27}, {"distance_Å": 0.9, "screening": 0.0121, "electrons": "30 σ, 30 π, 11 δ", "spin": 3, "S²": 3.78, "highest_filled_level_eV": -3.41, "dipole_D": -2.91, "starts_tried": 28}, {"distance_Å": 1.0, "screening": 0.00873, "electrons": "30 σ, 30 π, 11 δ", "spin": 3, "S²": 3.78, "highest_filled_level_eV": -3.76, "dipole_D": -3.45, "starts_tried": 27}, {"distance_Å": 1.1, "screening": 0.00636, "electrons": "30 σ, 30 π, 11 δ", "spin": 3, "S²": 3.78, "highest_filled_level_eV": -4.03, "dipole_D": -4.06, "next_configuration_eV": 0.83, "starts_tried": 29}, {"distance_Å": 1.2, "screening": 0.00468, "electrons": "30 σ, 30 π, 11 δ", "spin": 3, "S²": 3.77, "highest_filled_level_eV": -3.84, "dipole_D": -4.73, "spin_in_other_methods": {"Hartree–Fock": 5}, "next_configuration_eV": 0.09, "starts_tried": 25}, {"distance_Å": 1.3, "screening": 0.00339, "electrons": "31 σ, 30 π, 10 δ", "spin": 5, "S²": 8.76, "highest_filled_level_eV": -4.15, "dipole_D": -2.05, "next_configuration_eV": 0.45, "starts_tried": 17}, {"distance_Å": 1.4, "screening": 0.00244, "electrons": "31 σ, 30 π, 10 δ", "spin": 5, "S²": 8.76, "highest_filled_level_eV": -4.01, "dipole_D": -1.85, "next_configuration_eV": 0.7, "starts_tried": 19}, {"distance_Å": 1.5, "screening": 0.00176, "electrons": "31 σ, 30 π, 10 δ", "spin": 5, "S²": 8.76, "highest_filled_level_eV": -3.94, "dipole_D": -1.77, "next_configuration_eV": 0.91, "starts_tried": 18}, {"distance_Å": 1.6, "screening": 0.00127, "electrons": "31 σ, 30 π, 10 δ", "spin": 5, "S²": 8.76, "highest_filled_level_eV": -3.9, "dipole_D": -1.69, "next_configuration_eV": 0.98, "starts_tried": 17}, {"distance_Å": 1.8, "screening": 0.000647, "electrons": "31 σ, 30 π, 10 δ", "spin": 5, "S²": 8.76, "highest_filled_level_eV": -3.53, "dipole_D": -1.29, "next_configuration_eV": 0.51, "starts_tried": 19}, {"distance_Å": 2.0, "screening": 0.000307, "electrons": "31 σ, 30 π, 10 δ", "spin": 5, "S²": 8.76, "highest_filled_level_eV": -3.32, "dipole_D": -0.59, "next_configuration_eV": 0.09, "starts_tried": 21}, {"distance_Å": 2.2, "screening": 0.000105, "electrons": "32 σ, 30 π, 9 δ", "spin": 5, "S²": 8.76, "highest_filled_level_eV": -3.65, "dipole_D": -0.75, "next_configuration_eV": 0.09, "starts_tried": 20}, {"distance_Å": 2.4, "screening": -7.65e-06, "electrons": "32 σ, 30 π, 9 δ", "spin": 5, "S²": 8.76, "highest_filled_level_eV": -3.6, "dipole_D": -0.83, "next_configuration_eV": 0.14, "starts_tried": 21}, {"distance_Å": 2.6, "screening": -6.18e-05, "electrons": "32 σ, 30 π, 9 δ", "spin": 5, "S²": 8.76, "highest_filled_level_eV": -3.49, "dipole_D": -0.86, "next_configuration_eV": 0.13, "starts_tried": 20}]}, "convergence_with_the_basis": [{"distance_Å": 0.4, "r²SCAN_eV": {"double_zeta": 3465.9, "triple_zeta": 3426.5, "quadruple_zeta": 3421.4}, "triple_over_quadruple_in_%": 0.1}, {"distance_Å": 0.8, "r²SCAN_eV": {"double_zeta": 351.4, "triple_zeta": 342.6, "quadruple_zeta": 341.3}, "triple_over_quadruple_in_%": 0.4}, {"distance_Å": 1.4, "r²SCAN_eV": {"double_zeta": 28.06, "triple_zeta": 27.76, "quadruple_zeta": 27.73}, "triple_over_quadruple_in_%": 0.1}, {"distance_Å": 2.0, "r²SCAN_eV": {"double_zeta": 2.404, "triple_zeta": 2.443, "quadruple_zeta": 2.445}, "triple_over_quadruple_in_%": -0.1}], "against_VASP": {"about": "How close VASP's PAW files can come. These are other runs than those above: r²SCAN without spin and with Fermi smearing of 0.3 eV, for the pair and its atoms, so that both codes treat spin and occupations alike. The values are free energies. VASP had its PBE-made files, a cubic box of 11 Å and the stated cutoff. Its error is against PySCF with all electrons, and includes those of its frozen cores, its overlapping spheres, its cutoff and its box, and that of PySCF's basis. The box's reached 3.5% in tests with Cs, at 3 eV. VASP's error is given as a percentage only where the all-electron repulsion is over 3 eV. A null is a run that didn't converge or finish, as VASP's may not where its spheres overlap far.", "values": [{"distance_Å": 0.9, "all_electrons_eV": 212.2, "VASP_eV": {"V and Cd at 400 eV": 125.4, "V_pv and Cd at 400 eV": 238.9, "V_sv_GW and Cd_sv_GW at 900 eV": 279.1}, "error_in_%": {"V and Cd at 400 eV": -40.9, "V_pv and Cd at 400 eV": 12.6, "V_sv_GW and Cd_sv_GW at 900 eV": 31.5}}, {"distance_Å": 1.0, "all_electrons_eV": 136.8, "VASP_eV": {"V and Cd at 400 eV": 83.76, "V_pv and Cd at 400 eV": 151.6, "V_sv_GW and Cd_sv_GW at 900 eV": 165.2}, "error_in_%": {"V and Cd at 400 eV": -38.8, "V_pv and Cd at 400 eV": 10.8, "V_sv_GW and Cd_sv_GW at 900 eV": 20.8}}, {"distance_Å": 1.1, "all_electrons_eV": 89.87, "VASP_eV": {"V and Cd at 400 eV": 56.25, "V_pv and Cd at 400 eV": 97.37, "V_sv_GW and Cd_sv_GW at 900 eV": 100.6}, "error_in_%": {"V and Cd at 400 eV": -37.4, "V_pv and Cd at 400 eV": 8.3, "V_sv_GW and Cd_sv_GW at 900 eV": 11.9}}, {"distance_Å": 1.2, "all_electrons_eV": 59.78, "VASP_eV": {"V and Cd at 400 eV": 38.48, "V_pv and Cd at 400 eV": 63.7, "V_sv_GW and Cd_sv_GW at 900 eV": 63.62}, "error_in_%": {"V and Cd at 400 eV": -35.6, "V_pv and Cd at 400 eV": 6.6, "V_sv_GW and Cd_sv_GW at 900 eV": 6.4}}, {"distance_Å": 1.3, "all_electrons_eV": 40.05, "VASP_eV": {"V and Cd at 400 eV": 26.94, "V_pv and Cd at 400 eV": 42.37, "V_sv_GW and Cd_sv_GW at 900 eV": 41.34}, "error_in_%": {"V and Cd at 400 eV": -32.7, "V_pv and Cd at 400 eV": 5.8, "V_sv_GW and Cd_sv_GW at 900 eV": 3.2}}, {"distance_Å": 1.4, "all_electrons_eV": 26.87, "VASP_eV": {"V and Cd at 400 eV": 19.29, "V_pv and Cd at 400 eV": 28.47, "V_sv_GW and Cd_sv_GW at 900 eV": 27.26}, "error_in_%": {"V and Cd at 400 eV": -28.2, "V_pv and Cd at 400 eV": 5.9, "V_sv_GW and Cd_sv_GW at 900 eV": 1.4}}, {"distance_Å": 1.5, "all_electrons_eV": 17.98, "VASP_eV": {"V and Cd at 400 eV": 13.97, "V_pv and Cd at 400 eV": 19.16, "V_sv_GW and Cd_sv_GW at 900 eV": 18.1}, "error_in_%": {"V and Cd at 400 eV": -22.3, "V_pv and Cd at 400 eV": 6.6, "V_sv_GW and Cd_sv_GW at 900 eV": 0.6}}, {"distance_Å": 1.6, "all_electrons_eV": 11.97, "VASP_eV": {"V and Cd at 400 eV": 10.05, "V_pv and Cd at 400 eV": 12.83, "V_sv_GW and Cd_sv_GW at 900 eV": 12.01}, "error_in_%": {"V and Cd at 400 eV": -16.0, "V_pv and Cd at 400 eV": 7.2, "V_sv_GW and Cd_sv_GW at 900 eV": 0.4}}, {"distance_Å": 1.8, "all_electrons_eV": 5.081, "VASP_eV": {"V and Cd at 400 eV": 4.79, "V_pv and Cd at 400 eV": 5.487, "V_sv_GW and Cd_sv_GW at 900 eV": 5.098}, "error_in_%": {"V and Cd at 400 eV": -5.7, "V_pv and Cd at 400 eV": 8.0, "V_sv_GW and Cd_sv_GW at 900 eV": 0.3}}, {"distance_Å": 2.0, "all_electrons_eV": 1.862, "VASP_eV": {"V and Cd at 400 eV": 1.864, "V_pv and Cd at 400 eV": 2.027, "V_sv_GW and Cd_sv_GW at 900 eV": 1.872}}, {"distance_Å": 2.2, "all_electrons_eV": 0.38, "VASP_eV": {"V and Cd at 400 eV": 0.396, "V_pv and Cd at 400 eV": 0.454, "V_sv_GW and Cd_sv_GW at 900 eV": 0.391}}]}, "run_times": ["a free atom's levels in PySCF, in r²SCAN and then Hartree–Fock, to choose its frozen core, 2 runs (1 atoms): 3 to 5 s each on 16 vCPUs (AMD EPYC).", "all-electron runs of a free atom in PySCF: a search of its configurations in r²SCAN, and then LDA, PBE0, ωB97M-V, Hartree–Fock, MP2 and CCSD(T), 2 runs (1 atoms): 22 to 179 s each on 16 vCPUs (AMD EPYC).", "all-electron runs of the pair at each distance in PySCF: a search of its configurations in r²SCAN, and then LDA, PBE0, ωB97M-V, Hartree–Fock, MP2 and CCSD(T) (2 atoms): 5,194 s on 32 vCPUs (Intel Xeon).", "a search of the pair's configurations, in all-electron Hartree–Fock in PySCF (2 atoms): 3,029 s on 16 vCPUs (AMD EPYC).", "all-electron runs of a free atom in PySCF, from each high-spin filling of its s and d orbitals: r²SCAN, LDA, PBE0, ωB97M-V, Hartree–Fock, MP2 and CCSD(T) (1 atoms): 87 s on 16 vCPUs (Intel Xeon).", "all-electron r²SCAN single points without spin in PySCF, of the pair and its atoms (2 atoms): 215 s on 16 vCPUs (AMD EPYC)."]}